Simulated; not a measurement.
{"material": "amorphous Co₈₀B₁₃Hf₇", "nominal_atomic_percent": {"B": 13.0, "Co": 80.0, "Hf": 7.0}, "how_its_cells_were_made": "The learned potential PET-OMat-S 1.0 cooled 4 melts of about 100 atoms (starting temperature 2500 to 2800 K) at 70 to 78 K/ps, with its pressure corrected to DFT's, to 45% of their starting temperature, and then to 300 K in a few ps. VASP, in r²SCAN at one k-point, with collinear spin from a ferromagnetic start, then relaxed each glass's atoms and volume at 0 K. So fast a quench leaves more disorder than a real glass has, and the composition may really crystallise or unmix.", "cell": "Number 2 of 4. One cell's values scatter about the glass's.", "atoms_in_the_cell": {"B": 13, "Co": 81, "Hf": 7}, "structure": {"method": "A learned potential's quench, relaxed in r²SCAN by VASP.", "cubic_cell_side_angstrom": 10.303, "positions_angstrom": {"B": [[1.14, 8.09, 4.09], [10.0, 1.93, 9.59], [10.21, 9.68, 6.54], [5.62, 4.29, 3.74], [5.91, 7.19, 5.15], [2.04, 8.27, 1.29], [0.66, 4.87, 3.12], [7.12, 6.88, 0.06], [10.0, 6.69, 6.35], [3.38, 10.24, 8.77], [6.34, 0.98, 9.56], [8.87, 9.84, 1.54], [7.0, 8.76, 4.9]], "Co": [[4.32, 1.03, 0.08], [2.65, 8.6, 9.71], [5.98, 8.94, 6.61], [0.96, 2.57, 7.95], [1.7, 0.83, 9.45], [9.18, 6.64, 9.96], [8.28, 9.79, 6.04], [7.82, 8.77, 10.3], [3.07, 2.33, 1.99], [3.33, 2.39, 8.6], [9.99, 4.18, 9.2], [4.22, 9.09, 1.42], [7.71, 4.75, 9.7], [9.08, 5.79, 7.84], [3.44, 6.57, 8.83], [8.92, 3.65, 3.48], [3.8, 7.43, 5.23], [7.11, 1.49, 6.88], [5.04, 6.27, 3.47], [5.27, 8.83, 3.75], [0.03, 9.89, 4.61], [2.29, 0.04, 1.35], [2.81, 1.93, 4.8], [1.01, 6.82, 2.38], [9.47, 7.74, 4.61], [7.75, 7.17, 6.11], [5.58, 5.62, 9.59], [6.59, 0.67, 4.52], [1.29, 1.06, 3.34], [4.85, 4.8, 5.58], [3.89, 3.88, 10.21], [0.71, 4.79, 6.92], [1.4, 9.55, 7.83], [9.38, 8.28, 7.73], [6.91, 2.73, 2.77], [2.08, 4.61, 1.42], [5.68, 2.83, 8.72], [9.61, 0.7, 7.96], [7.01, 3.09, 5.1], [2.76, 5.94, 6.6], [2.9, 8.17, 3.18], [7.28, 7.37, 3.53], [9.11, 5.03, 5.51], [7.46, 9.91, 8.36], [0.62, 3.41, 4.86], [0.4, 9.17, 2.45], [3.83, 0.39, 3.16], [4.89, 2.38, 3.93], [4.27, 4.55, 7.88], [2.44, 9.74, 4.99], [9.2, 5.9, 3.32], [4.78, 3.97, 1.95], [2.84, 0.92, 6.97], [2.63, 3.49, 6.49], [0.98, 6.07, 4.75], [4.57, 0.22, 5.55], [3.53, 8.75, 7.23], [1.21, 8.03, 6.07], [1.06, 6.96, 8.18], [6.48, 2.78, 0.52], [8.9, 2.98, 0.91], [9.23, 3.02, 6.75], [4.87, 2.49, 6.4], [1.29, 6.49, 0.08], [1.36, 2.89, 0.11], [7.25, 7.19, 8.38], [8.11, 2.56, 8.81], [8.25, 9.52, 3.49], [2.08, 4.65, 8.88], [6.09, 7.74, 1.57], [8.9, 1.55, 4.96], [0.61, 2.98, 2.41], [5.11, 0.57, 7.94], [5.17, 6.75, 7.17], [0.77, 1.31, 5.97], [8.31, 0.8, 0.0], [0.19, 1.0, 1.07], [7.06, 5.36, 4.58], [9.93, 5.02, 1.22], [8.86, 7.69, 1.84], [8.89, 1.32, 2.66]], "Hf": [[6.89, 4.6, 7.19], [0.1, 8.98, 10.06], [7.11, 5.23, 1.87], [3.83, 6.48, 1.19], [5.29, 8.62, 9.39], [6.38, 0.25, 1.77], [2.98, 4.6, 3.86]]}}, "density": {"method": "The volume that VASP's r²SCAN gave after the learned potential's quench.", "known_error": "Against 31 measured amorphous metals it was 3% high on average, and its root-mean-square error in a change was 9%.", "g_per_cm3": 9.36}}